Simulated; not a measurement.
{"formula": "Ba2CdAs2", "space_group": "Cmc2_1", "property": "spin–orbit splittings at the band edges", "method": {"name": "r²SCAN with spin–orbit coupling", "program": "dft", "known_error": "In our tests on 11 semiconductors with no atom heavier than tellurium, r²SCAN's split-off energies were typically 5% under the measured ones (in Carrier and Wei, arXiv:cond-mat/0403409), while its gaps are usually too narrow, and its spin splittings have had only one test against measurement (Sakano et al., arXiv:1205.3005)."}, "notes": ["The bands, and so the gap, were made self-consistent with spin–orbit coupling, with no atom moved."], "caution": "The crystal's structure or ground state is in some doubt; see the notes after the results.", "structure": {"cell": {"a": 4.596, "b": 17.388, "c": 8.071}, "sites": [["Ba", "4a", 0, 0.0388, 0], ["Ba", "4a", 0, 0.204, 0.335], ["Cd", "4a", 0, 0.406, 0.1481], ["As", "4a", 0, 0.1715, 0.7277], ["As", "4a", 0, 0.4403, 0.8001]], "relaxed_in": "r²SCAN+rVV10", "starting_structure": "a measured one from the Crystallography Open Database"}, "values": {"r²SCAN_gap_without_the_coupling_eV": 0.82, "r²SCAN_gap_with_the_coupling_eV": 0.78, "valence_top_at": "Γ", "conduction_bottom_at": "Γ", "valence_split_off_energy_eV": 0.19, "valence_spin_splitting_meV": 0, "valence_spin_splitting_coefficient_α_eV_Å": 0.09, "conduction_spin_splitting_meV": 0, "conduction_spin_splitting_coefficient_α_eV_Å": 0.08}, "ground_state": {"method": "r²SCAN+rVV10", "program": "dft", "energy_above_hull_meV_per_atom": 0, "magnetic_order": "none"}, "notes_on_the_results": {"notes": ["Without the coupling, the valence edge at Γ has three levels within 205 meV. With it, the second pair of levels there lies 165 meV lower than the first, and the third 314 meV lower. That fits one threefold level which the crystal field has split, with a split-off energy of 186 meV, though the levels' orbitals weren't examined.", "Without the coupling, the conduction edge isn't a threefold level that lies clear of the other bands, so it gets no split-off energy.", "Spins at the valence edge: the band's two branches lie within 1 meV of each other. Near Γ they part by 2αk, with a linear coefficient α of 0.09 eV Å along [0 1 0], under 0.05 along [1 0 0], and next to nothing at right angles to both. The spins turn the opposite way to k as k goes round the point, in Dresselhaus's pattern. Their component along any one axis makes up at most 75% of their squared length, with each direction of k weighted by its splitting squared. Rashba's pattern makes up 6% of the spins' squared length, with the same weights.", "Spins at the conduction edge: the band's two branches lie within 1 meV of each other. Near Γ they part by 2αk, with a linear coefficient α of 0.08 eV Å across [0 0 1] and next to nothing along it. The spins circle round the point at right angles to k, in Rashba's pattern. Their component along any one axis makes up at most 52% of their squared length, with each direction of k weighted by its splitting squared. Rashba's pattern makes up 100% of the spins' squared length, with the same weights.", "The remaining notes are on the crystal's structure and ground state.", "Learned potentials relaxed some other structures of this formula and put them higher, and DFT didn't calculate them, so one may still be lower.", "At its size, the gap in r²SCAN+rVV10 is typically 20 to 40% too narrow, by our tests, and can be under half the real one."]}, "run_times": {"this_property": ["r²SCAN single point, 2 runs (10 atoms): 15 s (36 k-points) and 31 s (144 k-points) on 4 vCPUs (AMD EPYC).", "r²SCAN single point with band energies (10 atoms, 80 k-points, bands at 102 k-points): 18 s on 16 vCPUs (AMD EPYC).", "r²SCAN single point with band energies (10 atoms, 80 k-points, bands at 4 k-points): 21 s on 4 vCPUs (AMD EPYC).", "r²SCAN+SOC single point with band energies (10 atoms, 48 k-points, with a search for the band edges over many further k-points): 71 s on 16 vCPUs (AMD EPYC).", "Together these used 28 vCPU-minutes."]}}